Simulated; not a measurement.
{"stack_from_the_bottom_up": "TiC(001) | Ru(0001)", "subject": "The electrical resistance and the adhesion of a clean, sharp join of two conductors, as at the floor of a via in a chip's wiring.", "series": ["Sharp joins with TiC(001) (what changes is the other conductor, and with it the match of the lattices)", "Sharp joins with Ru(0001) (what changes is the other conductor, and with it the match of the lattices)"], "method": {"structure": "Plane-wave PAW r²SCAN in our DFT code, at 0 K, with a smooth cutoff centred on 450 eV and no spin–orbit coupling. The slab has 175 atoms and 94 Å², with vacuum beyond it and a dipole correction. Its crystals share one plane lattice, at which each bulk was relaxed along the normal. Each lead's outer planes keep that bulk's spacing, and the upper ones move as one block. The rest was relaxed with 10 k-points in the plane and 0.2 eV of Gaussian smearing, without spin.", "search": "The learned potentials PET-MAD-XS and PET-MAD proposed forms, in 360 relaxations and short anneals. Those varied each crystal's translation and twin, and the number of each lead's atoms at its face (by whole formula units), which come from or go to its bulk. 2 of 2 independent searches ended within 0.01 J/m² of PET-MAD's lowest. r²SCAN relaxed 5 forms, and the lowest that kept both leads' crystals whole is given. The faces, their terminations and orientation, and the repeat were chosen, and not searched. The interfaces were kept sharp, so mixing and reaction weren't tried.", "resistance": "Landauer transmission at zero bias between two semi-infinite perfect crystals, from plane-wave PAW DFT in our DFT code, in r²SCAN, PBEsol and LAK (the meta-GGA of Lebeda, Aschebrock and Kümmel), all on one structure. The junction's potential comes from a slab of 365 atoms, with about 15 Å or more of each crystal, k-points that span 57 Å or more, Fermi–Dirac occupations at 300 K and no search for lower electronic states. Each crystal's potential comes from a bulk run of its own. The plane waves fade out smoothly around 450 eV in r²SCAN, 390 eV in PBEsol and 570 eV in LAK. The conductance per area, G, is averaged over the electrons' energies at 300 K, with the atoms at rest, and is summed over 751 inequivalent k-points in r²SCAN, which the program refined. With G₁ and G₂ the perfect crystals' ballistic conductances, the specific resistance is 1/G − (1/G₁ + 1/G₂)/2, a formula that takes the arriving electrons' directions to be randomised. 1 fΩ m² is 10⁻¹⁵ Ω m².", "adhesion": "The work of adhesion parts two materials. A bare lead is left with a perfect, pure face, for which any atoms come from or go to its bulk. Each half keeps the stack's plane lattice, and was shaken and relaxed by r²SCAN, with no search for reconstructions. The energies are single points with 20 k-points and 0.15 eV of smearing, extrapolated to none, each with a search for lower electronic states, which tries other magnetic orders in r²SCAN only. PBEsol and RPBE use r²SCAN's structures, scaled evenly to their own mean volume of the two leads."}, "checks_and_errors": {"resistance": "This method missed its lab check. On sharp joins of 27 pairs of elemental metals, the main method differed from the resistances measured in cold, mostly sputtered multilayers by a factor of 1.8 on average, with 16 too high, and several off by over threefold. A magnet counted by a quarter of the sum of its two spins' resistances. Without the 4 pairs that mix most in those samples the mean factor was 1.6. Where two pairs' measurements differ by over 75%, it ordered them rightly 83% of the time. Through a layer of h-BN it was many orders of magnitude under the one measurement, whose transferred sheet may not have been in clean contact. We found no usable measurement for a conducting liner, a residue or a compound's join. As a second code, SIESTA with TBtrans repeated 88 of our smaller junctions in PBEsol, on the same structures and by the same formula. Of those, 53 had a liner or residue, and 81 were drawn at random. It gave no result on 2 more. It hadn't finished 2 more. Our DFT code's whole resistance differed from SIESTA's by a median 1.9%, and by at most 17%.", "adhesion": "Works of adhesion missed our lab check, on 12 similar pairs, nearly all with Cu. Clean cells at 0 K differed from the measurements, most of which were made hot, by 99% of their size on average (10 too high).", "our_tests_of_these_stacks": "In 12 stacks, longer leads with refined k-points moved the resistance by under 4%, but by 9% through graphene. In eight, denser k-points moved the work by under 1%. Relaxing 4 Å more of each lead moved the work by up to 3%, and the resistance by up to 4% in six joins and by 5, 9 and 21% through three crystalline films. In 12 joins drawn at random, a search of twice the effort from another seed found a form over 0.01 J/m² lower once, by 0.02 J/m². Another orientation can change both values far more. ", "limits": "A real join is often rough, mixed or contaminated. A small repeat has no widely spaced misfit dislocations, and fixes the crystals' orientation and strain."}, "layers_in_r²SCAN": {"lower TiC": {"crystal": "rock salt", "surface_cells": 10, "principal_strains_in_the_plane_percent": [1.3, -0.6], "strain_along_the_normal_percent": -0.2}, "upper Ru": {"crystal": "hcp", "surface_cells": 15, "principal_strains_in_the_plane_percent": [0.6, -1.3], "strain_along_the_normal_percent": 0.2, "least_angle_between_its_closest_rows_of_metal_atoms_and_those_of_the_crystal_below_deg": 4}, "atoms_added_to_the_lower_and_the_upper_lead's_perfect_face": [0, 0]}, "resistance": {"by_method": {"r²SCAN": {"specific_resistance_fOhm_m2": 5.68, "conductance_per_fOhm_m2": 0.1308, "perfect_crystal's_ballistic_conductance_per_fOhm_m2": {"lower TiC": 0.3, "upper Ru": 1.69}, "percent_of_channels_reflected": {"lower TiC": 56.4, "upper Ru": 92.3}, "percent_that_must_reflect_for_want_of_a_channel_at_the_same_wavevector_of_this_cell": {"lower TiC": 0.0, "upper Ru": 82.0}, "program's_estimate_of_the_k_sum's_error_in_the_conductance_percent": 0.9}, "PBEsol": {"specific_resistance_fOhm_m2": 5.31, "conductance_per_fOhm_m2": 0.1378, "perfect_crystal's_ballistic_conductance_per_fOhm_m2": {"lower TiC": 0.303, "upper Ru": 1.68}, "percent_of_channels_reflected": {"lower TiC": 54.5, "upper Ru": 91.8}, "percent_that_must_reflect_for_want_of_a_channel_at_the_same_wavevector_of_this_cell": {"lower TiC": 0.0, "upper Ru": 82.0}, "change_in_the_resistance_on_every_other_k_point_percent": -1.7}, "LAK": {"specific_resistance_fOhm_m2": 5.64, "conductance_per_fOhm_m2": 0.1321, "perfect_crystal's_ballistic_conductance_per_fOhm_m2": {"lower TiC": 0.306, "upper Ru": 1.69}, "percent_of_channels_reflected": {"lower TiC": 56.9, "upper Ru": 92.2}, "percent_that_must_reflect_for_want_of_a_channel_at_the_same_wavevector_of_this_cell": {"lower TiC": 0.0, "upper Ru": 82.0}, "change_in_the_resistance_on_every_other_k_point_percent": -5.0}}, "range_across_methods_as_percent_of_their_mean": 6.8, "what_it_adds_to_a_via_of_10_by_10_nm_in_r²SCAN_ohm": 56.8, "specific_resistance_if_the_join_scattered_every_electron_at_random_from_r²SCAN's_leads_fOhm_m2": 1.96}, "adhesion": {"lower TiC | upper Ru": {"work_of_adhesion_J_m2": {"r²SCAN": 3.14, "PBEsol": 3.56, "RPBE": 2.54}, "work_functions_of_the_parted_faces_in_r²SCAN_eV": {"lower half": 4.59, "upper half": 4.97}}}, "with_copper_for_comparison": {"TiC(001) | Cu(111)": {"specific_resistance_fOhm_m2": {"r²SCAN": 40.1, "PBEsol": 35.8, "LAK": 41.3}, "work_of_adhesion_J_m2": {"r²SCAN": 1.99, "PBEsol": 2.18, "RPBE": 1.49}}, "Cu(111) | Ru(0001)": {"specific_resistance_fOhm_m2": {"r²SCAN": 1.05, "PBEsol": 1.06, "LAK": 1.04}, "work_of_adhesion_J_m2": {"r²SCAN": 3.33, "PBEsol": 3.56, "RPBE": 2.57}}}, "bonds_and_charges_in_r²SCAN": {"lower TiC | upper Ru": {"spacing_of_the_two_first_layers_A": 2.1, "their_ranges_of_heights_A": [0.8, 0.28], "pairs_of_the_two_materials": {"C-Ru": {"shortest_A": 2.07, "within_2.65_A": {"per_nm2": 19.1, "mean_A": 2.23}}, "Ti-Ru": {"shortest_A": 2.46, "within_3.48_A": {"per_nm2": 40.3, "mean_A": 2.92}}}, "atoms_at_the_interface": {"lower TiC": {"C": {"atoms": 10, "mean_bader_charge_e": -1.59}, "Ti": {"atoms": 10, "mean_bader_charge_e": 1.69}}, "upper Ru": {"Ru": {"atoms": 15, "mean_bader_charge_e": 0.02}}}}, "the leads' deeper relaxed planes": {"lower TiC": {"C": {"atoms": 20, "mean_bader_charge_e": -1.84}, "Ti": {"atoms": 20, "mean_bader_charge_e": 1.78}}, "upper Ru": {"Ru": {"atoms": 30, "mean_bader_charge_e": 0.0}}}, "net_bader_charge_e_per_nm2": {"lower TiC": -0.3, "upper Ru": 0.3}}, "structure": {"about": "The relaxed slab. Its first 40 atoms and its next 30 are perfect crystal, which the lower and the upper lead continue.", "cell_A": [[9.7135, 0.0, 0.0], [-0.1875, 9.7099, 0.0], [0.0, 0.0, 33.0]], "atoms_A": [["C", 3.754, 6.797, 8.66], ["C", 4.857, 0.0, 8.66], ["C", 5.772, 2.913, 8.66], ["C", 6.687, 5.826, 8.66], ["C", 7.602, 8.739, 8.66], ["C", 8.705, 1.942, 8.66], ["C", -0.094, 4.855, 8.66], ["C", 0.821, 7.768, 8.66], ["C", 1.924, 0.971, 8.66], ["C", 2.839, 3.884, 8.66], ["Ti", 1.83, 5.826, 8.66], ["Ti", 2.745, 8.739, 8.66], ["Ti", 3.848, 1.942, 8.66], ["Ti", 4.763, 4.855, 8.66], ["Ti", 5.678, 7.768, 8.66], ["Ti", 6.781, 0.971, 8.66], ["Ti", 7.696, 3.884, 8.66], ["Ti", 8.611, 6.797, 8.66], ["Ti", 0.0, 0.0, 8.66], ["Ti", 0.915, 2.913, 8.66], ["C", 1.83, 5.826, 6.5], ["C", 2.745, 8.739, 6.5], ["C", 3.848, 1.942, 6.5], ["C", 4.763, 4.855, 6.5], ["C", 5.678, 7.768, 6.5], ["C", 6.781, 0.971, 6.5], ["C", 7.696, 3.884, 6.5], ["C", 8.611, 6.797, 6.5], ["C", 0.0, 0.0, 6.5], ["C", 0.915, 2.913, 6.5], ["Ti", -0.094, 4.855, 6.5], ["Ti", 0.821, 7.768, 6.5], ["Ti", 1.924, 0.971, 6.5], ["Ti", 2.839, 3.884, 6.5], ["Ti", 3.754, 6.797, 6.5], ["Ti", 4.857, 0.0, 6.5], ["Ti", 5.772, 2.913, 6.5], ["Ti", 6.687, 5.826, 6.5], ["Ti", 7.602, 8.739, 6.5], ["Ti", 8.705, 1.942, 6.5], ["Ru", 5.309, 2.381, 23.715], ["Ru", 7.912, 1.733, 23.715], ["Ru", 0.801, 1.086, 23.715], ["Ru", 3.404, 0.439, 23.715], ["Ru", 5.819, 9.501, 23.715], ["Ru", 8.422, 8.854, 23.715], ["Ru", 1.311, 8.206, 23.715], ["Ru", 3.914, 7.559, 23.715], ["Ru", 6.517, 6.912, 23.715], ["Ru", 9.119, 6.264, 23.715], ["Ru", 2.009, 5.617, 23.715], ["Ru", 4.612, 4.97, 23.715], ["Ru", 7.214, 4.322, 23.715], ["Ru", 0.104, 3.675, 23.715], ["Ru", 2.706, 3.028, 23.715], ["Ru", 6.807, 2.817, 25.85], ["Ru", 9.409, 2.17, 25.85], ["Ru", 2.299, 1.522, 25.85], ["Ru", 4.901, 0.875, 25.85], ["Ru", 7.504, 0.228, 25.85], ["Ru", 0.206, 9.29, 25.85], ["Ru", 2.809, 8.643, 25.85], ["Ru", 5.411, 7.996, 25.85], ["Ru", 8.014, 7.348, 25.85], ["Ru", 0.904, 6.701, 25.85], ["Ru", 3.506, 6.054, 25.85], ["Ru", 6.109, 5.406, 25.85], ["Ru", 8.712, 4.759, 25.85], ["Ru", 1.601, 4.112, 25.85], ["Ru", 4.204, 3.464, 25.85], ["C", -0.156, 9.667, 15.121], ["C", 0.905, 2.894, 15.418], ["C", 1.858, 5.778, 15.772], ["C", 2.752, 8.726, 15.089], ["C", 3.846, 1.929, 15.574], ["C", 4.74, 4.922, 15.814], ["C", 5.645, 7.796, 15.096], ["C", 6.797, 0.943, 15.227], ["C", 7.694, 3.882, 15.366], ["C", 8.574, 6.837, 15.169], ["Ti", 7.603, 8.747, 15.014], ["Ti", 8.673, 1.894, 15.064], ["Ti", 9.605, 4.861, 15.096], ["Ti", 0.796, 7.808, 15.045], ["Ti", 1.887, 0.904, 15.043], ["Ti", 2.842, 3.838, 15.116], ["Ti", 3.785, 6.906, 15.035], ["Ti", 4.681, 9.679, 15.02], ["Ti", 5.796, 2.865, 15.098], ["Ti", 6.74, 5.899, 15.079], ["C", 7.602, 8.745, 12.943], ["C", 8.706, 1.952, 12.989], ["C", -0.081, 4.851, 13.015], ["C", 0.827, 7.743, 12.962], ["C", 1.928, 0.987, 12.976], ["C", 2.848, 3.891, 13.031], ["C", 3.749, 6.772, 12.965], ["C", 4.854, 0.021, 12.955], ["C", 5.76, 2.925, 13.018], ["C", 6.678, 5.812, 12.993], ["Ti", 5.688, 7.762, 12.94], ["Ti", 6.779, 0.972, 12.947], ["Ti", 7.688, 3.887, 12.972], ["Ti", 8.625, 6.794, 12.96], ["Ti", -0.009, 0.004, 12.947], ["Ti", 0.914, 2.917, 12.964], ["Ti", 1.841, 5.82, 12.875], ["Ti", 2.738, 8.74, 12.944], ["Ti", 3.848, 1.946, 12.917], ["Ti", 4.761, 4.858, 12.879], ["C", 5.676, 7.768, 10.803], ["C", 6.781, 0.98, 10.815], ["C", 7.698, 3.884, 10.83], ["C", 8.608, 6.791, 10.812], ["C", 0.004, 0.001, 10.808], ["C", 0.916, 2.916, 10.829], ["C", 1.83, 5.818, 10.825], ["C", 2.746, 8.74, 10.801], ["C", 3.846, 1.949, 10.827], ["C", 4.765, 4.851, 10.827], ["Ti", 3.76, 6.808, 10.793], ["Ti", 4.857, -0.002, 10.806], ["Ti", 5.781, 2.909, 10.802], ["Ti", 6.7, 5.828, 10.806], ["Ti", 7.603, 8.739, 10.81], ["Ti", 8.703, 1.946, 10.815], ["Ti", -0.103, 4.85, 10.808], ["Ti", 0.817, 7.776, 10.805], ["Ti", 1.918, 0.971, 10.808], ["Ti", 2.833, 3.874, 10.793], ["Ru", 6.939, 2.866, 17.353], ["Ru", 9.537, 2.257, 17.422], ["Ru", 2.376, 1.607, 17.39], ["Ru", 4.895, 0.935, 17.372], ["Ru", 7.446, 0.292, 17.319], ["Ru", 0.136, 9.37, 17.221], ["Ru", 2.792, 8.687, 17.162], ["Ru", 5.466, 7.973, 17.184], ["Ru", 8.066, 7.303, 17.272], ["Ru", 0.885, 6.693, 17.378], ["Ru", 3.456, 5.955, 17.28], ["Ru", 6.046, 5.36, 17.445], ["Ru", 8.615, 4.742, 17.419], ["Ru", 1.497, 4.17, 17.233], ["Ru", 4.269, 3.444, 17.265], ["Ru", 5.329, 2.385, 19.495], ["Ru", 7.933, 1.735, 19.476], ["Ru", 0.819, 1.082, 19.432], ["Ru", 3.411, 0.432, 19.394], ["Ru", 5.817, 9.491, 19.392], ["Ru", 8.419, 8.862, 19.387], ["Ru", 1.311, 8.232, 19.392], ["Ru", 3.904, 7.546, 19.344], ["Ru", 6.507, 6.934, 19.412], ["Ru", 9.107, 6.282, 19.451], ["Ru", 1.997, 5.627, 19.477], ["Ru", 4.576, 4.96, 19.502], ["Ru", 7.184, 4.314, 19.516], ["Ru", 0.1, 3.7, 19.513], ["Ru", 2.708, 3.063, 19.498], ["Ru", 6.813, 2.812, 21.609], ["Ru", 9.422, 2.164, 21.598], ["Ru", 2.305, 1.517, 21.582], ["Ru", 4.903, 0.864, 21.58], ["Ru", 7.506, 0.221, 21.577], ["Ru", 0.206, 9.286, 21.564], ["Ru", 2.812, 8.642, 21.563], ["Ru", 5.4, 7.997, 21.569], ["Ru", 8.004, 7.361, 21.565], ["Ru", 0.897, 6.717, 21.586], ["Ru", 3.5, 6.071, 21.598], ["Ru", 6.103, 5.422, 21.6], ["Ru", 8.706, 4.772, 21.604], ["Ru", 1.601, 4.12, 21.601], ["Ru", 4.204, 3.46, 21.601]]}, "run_times": ["r²SCAN relaxation of a bulk crystal, in our DFT code (2 atoms): 9 s on 16 vCPUs (Intel Xeon Platinum 8488C).", "r²SCAN relaxation of a bulk crystal, in our DFT code (2 atoms): 7 s on 8 vCPUs (AMD EPYC).", "r²SCAN relaxation of the bulk crystals on their common plane lattice, in our DFT code (2 atoms): 47 s on 16 vCPUs (AMD EPYC).", "search for the stack's forms with the learned potentials PET-MAD-XS and PET-MAD, 2 runs (175 atoms): 777 to 955 s each on 16 vCPUs (AMD EPYC, Intel Xeon).", "r²SCAN relaxation of the stack, in our DFT code, 5 runs (173 to 175 atoms): 402 to 1,414 s each on 32 vCPUs (AMD EPYC, Intel Xeon).", "r²SCAN single point of a strained bulk crystal, in our DFT code (2 atoms): 74 s on 16 vCPUs (Intel Xeon).", "r²SCAN single point, in our DFT code (175 atoms): 3,245 s on 32 vCPUs (AMD EPYC 9755).", "r²SCAN relaxation of one of the parted halves, in our DFT code, 2 runs (75 to 100 atoms): 189 to 446 s each on 16 vCPUs (Intel Xeon).", "r²SCAN single point, in our DFT code, 2 runs (75 to 100 atoms): 699 to 1,889 s each on 16 vCPUs (AMD EPYC, Intel Xeon).", "PBEsol relaxation of a bulk crystal, in our DFT code (2 atoms): 12 s on 16 vCPUs (Intel Xeon).", "PBEsol relaxation of a bulk crystal, in our DFT code (2 atoms): 10 s on 8 vCPUs (AMD EPYC).", "PBEsol single point, in our DFT code, 2 runs (75 to 100 atoms): 398 to 865 s each on 16 vCPUs (AMD EPYC, Intel Xeon).", "RPBE relaxation of a bulk crystal, in our DFT code (2 atoms): 5 s on 16 vCPUs (AMD EPYC).", "RPBE relaxation of a bulk crystal, in our DFT code (2 atoms): 7 s on 8 vCPUs (AMD EPYC).", "RPBE single point, in our DFT code, 2 runs (75 to 100 atoms): 790 to 2,408 s each on 16 vCPUs (Intel Xeon).", "PBEsol single point, in our DFT code (175 atoms): 43 s on one H100.", "RPBE single point, in our DFT code (175 atoms): 45 s on one H100.", "r²SCAN transmission in our DFT code, 2 runs (365 atoms): 230 to 1,393 s each on one H100.", "PBEsol transmission in our DFT code (365 atoms): 197 s on one H100.", "LAK transmission in our DFT code (365 atoms): 316 s on one H100."]}